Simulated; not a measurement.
{"formula": "La4Re6O19", "space_group": "I23", "property": "plasma frequency and Fermi velocity", "method": {"name": "r²SCAN", "program": "The DFT code and BoltzTraP2 26.3.1", "known_error": "In our tests on 28 metals, its plasma frequencies missed the measured ones by 13% in the median and were mostly too high, most of all in the magnets Fe and FeSn, at 1.7 and 2.6 times the measured."}, "notes": ["BoltzTraP2 interpolated the bands from 682 irreducible k-points. The sums over the Fermi surface are at 300 K, without spin–orbit coupling, averaged over magnetic domains. The plasma frequency is Drude's, unscreened. All electrons are taken to have one mean free path λ, which isn't calculated. Correlations that make electrons heavier are left out.", "These are the figures of the magnetic order that is given, and can change much with that order.", "The remaining notes are on the crystal's structure and ground state.", "Without a U, r²SCAN can turn an insulating oxide or halide with moments into a metal.", "The magnetic orders were compared without spin–orbit coupling, which is strong on Re, and can change which is lowest.", "r²SCAN can give a metal moments that are too large, or that the real one lacks, and can choose the wrong order."], "caution": "Some of these results are doubtful; see the notes after them.", "values": {"plasma_frequency_eV": 0.66, "rms_fermi_velocity_1e5_m_per_s": 1.71, "resistivity_times_mean_free_path_1e-16_ohm_m2": 200}, "structure": {"cell": {"a": 9.054}, "sites": [["La", "8c", 0.1586, 0.1586, 0.1586], ["Re", "12e", 0.3676, 0.5, 0], ["O", "2a", 0, 0, 0], ["O", "12d", 0.3225, 0, 0], ["O", "24f", 0.0198, 0.3436, 0.7161]], "relaxed_in": "r²SCAN", "starting_structure": "a calculated one from the Materials Project"}, "ground_state": {"method": "r²SCAN", "program": "dft", "energy_above_hull_meV_per_atom": 0, "magnetic_order": "antiferromagnetic"}, "notes_on_the_results": {"notes": ["On their own k-mesh, these sums have 0.073 states per eV and atom at the Fermi level.", "In this method it has few carriers, whose number rests on a slight overlap of the bands, so these figures are only rough."]}, "run_times": {"this_property": ["r²SCAN single point with band energies, 8 runs (29 atoms, 256 k-points, spin-polarised): from 68 s (bands at 40 k-points) to 4.8 min (bands at 320 k-points) on 16 vCPUs (AMD EPYC), summing to 26 min.", "BoltzTraP2, band interpolation and Boltzmann transport, 4 runs (29 atoms, 8 bands): from 3 s (91 irreducible k-points) to 5 s (682 irreducible k-points) on 4 vCPUs (AMD EPYC), summing to 15 s.", "Together these used 7.0 vCPU-hours."]}}